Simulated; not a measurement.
{"formula": "BaClF", "space_group": "P4/nmm", "property": "relaxed structure and ground state", "method": {"name": "LDA", "program": "dft", "in_general": "The crystal is relaxed with density functional theory in a plane-wave PAW code, using LDA, the local density approximation, with spin. DFT starts from a learned potential's guess (PET-MAD or PET-OMat) where that lies near the starting structure, and from the starting structure too where the guess goes far. A few collinear magnetic orders are tried wherever a moment survives, and the relaxation keeps the starting symmetry unless such an order lowers it. All this is at 0 K, for perfectly ordered crystals, without zero-point energy, spin–orbit coupling, a Hubbard U or long-range dispersion forces.", "caveats": ["Its PAW files were made for PBE, and in tests two programs' LDA formation energies typically differed by 0.01 eV per atom, and by 0.02 in oxides."]}, "values": {"volume_Å3_per_atom": 21.52, "density_g_per_cm3": 4.93, "formation_energy_eV_per_atom": -3.545, "band_gap_eV": 5.05, "least_direct_gap_eV": 5.05, "magnetic_order": "none"}, "structure": {"origin_choice": 2, "cell": {"a": 4.282, "c": 7.042}, "sites": [["Ba", "2c", 0.25, 0.25, 0.2058], ["Cl", "2c", 0.25, 0.25, 0.6489], ["F", "2a", 0.75, 0.25, 0]], "relaxed_in": "LDA", "starting_structure": "a measured one from the Crystallography Open Database", "before_relaxation": {"space_group": "P4/nmm", "origin_choice": 2, "cell": {"a": 4.394, "c": 7.225}, "sites": [["Ba", "2c", 0.25, 0.25, 0.2049], ["Cl", "2c", 0.25, 0.25, 0.6472], ["F", "2a", 0.75, 0.25, 0]]}}, "measured": ["Measured at an unlisted temperature: a = 4.394 Å and c = 7.225 Å (Sauvage, Acta Crystallographica B, 1974; COD 9013891). The relaxed volume is 7.4% smaller. In the measured cell, the relaxed fractional coordinates put every atom within 0.02 Å of its measured place."], "notes_on_the_results": {"notes": ["Relaxed BaClF: space group P4/nmm, 6 atoms in the primitive cell, 21.52 Å³ per atom, 4.93 g/cm³", "Neighbours: Ba has 4 F at 2.59 Å and 5 Cl (1 at 3.12 and 4 at 3.20 Å) [1 more Cl at 3.92 Å]. Cl has 5 Ba (1 at 3.12 and 4 at 3.20 Å). F has 4 Ba at 2.59 Å.", "Formation energy: −3.545 eV per atom, from bcc Ba (space group Im-3m), Cl₂ molecules and F₂ molecules.", "Magnetism: no moments survive from a start with parallel spins.", "Band gap (LDA): 5.05 eV, direct, at Γ."]}, "run_times": {"this_calculation": ["LDA single point, 2 runs (6 atoms): 3 s (64 k-points, spin-polarised) and 3 s (294 k-points) on 4 vCPUs (AMD EPYC).", "LDA relaxation (6 atoms, 64 k-points, 6 steps): 7 s on 4 vCPUs (AMD EPYC).", "LDA single point with band energies, 2 runs (6 atoms, 64 k-points): 2 s (bands at 3 k-points) and 3 s (bands at 63 k-points) on 4 vCPUs (AMD EPYC).", "Together these used 72 vCPU-seconds."]}}